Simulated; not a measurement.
{"formula": "Li3Mn2PuS6", "space_group": "C2/m", "property": "relaxed structure and formation energy", "method": {"name": "r²SCAN", "program": "dft", "known_error": "On compounds of Pa to Cm in our tests, with or without rVV10, it missed over 50 measured formation enthalpies by 0.07 to 0.08 eV per atom and 147 volumes by 2.2% on average."}, "notes": ["A learned potential took the relaxation's first steps, and DFT finished it. No distortion of lower symmetry was looked for, except any that an order of spins or orbitals brings, so the crystal may be unstable against one.", "The values with spin–orbit coupling rest on a further run, with no atom moved and the spins started along c. All the others leave it out. With Pa to Cm we haven't tested the coupling's effect on the formation energy against measurement, and it can differ much between functionals and between programs.", "The hull is built from a list of measured and predicted phases of these elements, in the same method. Most of those were relaxed by a learned potential and then loosely by DFT, which in a few left the potential's cell as it was.", "In our tests the cohesive energies of 22 transition metals missed by 0.4 eV per atom on average, and a compound carries its elements' errors in proportion.", "In our tests the cohesive energies of Th to Cm missed by up to 1 eV per atom.", "The density takes Pu's mass number as 244.", "The states at the Fermi level are averaged over about 0.1 eV.", "A label such as Li1 counts that element's sites, in the structure's order.", "Our list of phases has no other structure of this formula, so none was compared.", "A partly filled 5f shell has several states in r²SCAN, and a calculation can end in one that is up to 0.1 eV per atom above the lowest, with another gap and another ranking of the magnetic orders.", "The moments on plutonium are the spins alone, without the orbital moment, which opposes the spin and is usually as large or larger. The real moments on plutonium, and their order, may be quite different, or they may vanish. With five 5f electrons plutonium's real moment is about 1 μB at most, and with six it is zero, so a larger spin here doesn't mean a larger real moment.", "Plutonium has no stable isotope, so this crystal is radioactive.", "r²SCAN puts the filled 5f levels of plutonium too high and the empty ones too low, which can close a gap, and then makes its magnetic order unreliable.", "Without a U, r²SCAN can turn an insulating sulfide or selenide with moments into a metal, as r²SCAN did GaV₄S₈ in our tests, though most such metals had no gap in HSE06 either.", "r²SCAN can give a metal moments that are too large, or that the real one lacks, and can choose the wrong order."], "structure": {"cell": {"a": 6.327, "b": 11.203, "c": 6.432, "beta": 108.65}, "sites": [["Li", "2a", 0, 0, 0], ["Li", "4g", 0, 0.3321, 0], ["Mn", "4h", 0, 0.1651, 0.5], ["Pu", "2d", 0, 0.5, 0.5], ["S", "4i", 0.2337, 0, 0.7461], ["S", "8j", 0.2395, 0.1751, 0.2636]], "relaxed_in": "r²SCAN", "before_relaxation": {"source": "a calculated one from the Alexandria database", "space_group": "C2/m", "cell": {"a": 6.359, "b": 11.026, "c": 6.437, "beta": 109.2}, "sites": [["Li", "2a", 0, 0, 0], ["Li", "4g", 0, 0.3356, 0], ["Mn", "4h", 0, 0.1672, 0.5], ["Pu", "2d", 0, 0.5, 0.5], ["S", "4i", 0.2271, 0, 0.7403], ["S", "8j", 0.2431, 0.1767, 0.2615]]}}, "values": {"formation_energy_eV_per_atom": -1.399, "energy_above_hull_meV_per_atom": 19, "cohesive_energy_eV_per_atom": 4.08, "band_gap_eV": 0.0, "states_at_fermi_level_per_eV_per_atom": 0.31, "unenhanced_sommerfeld_coefficient_mJ_per_K2_per_mol_of_atoms": 0.73, "density_g_per_cm3": 4.36, "volume_Å3_per_atom": 18.0, "magnetic_order": "ferromagnetic", "kind_of_order_is_decided_in_this_method": true, "net_moment_μB_per_formula_unit": 13.0, "formation_energy_with_spin_orbit_eV_per_atom": -1.4, "band_gap_with_spin_orbit_eV": 0.0, "states_at_fermi_level_with_spin_orbit_per_eV_per_atom": 0.44, "dimensions_of_bonding": 3, "is_polar": false, "nearest_neighbours_Å": {"Mn–S": 2.47, "Li–S": 2.53, "Pu–S": 2.66}, "neighbours": {"Li1": "6 S (2 at 2.53 and 4 at 2.72 Å) [LiS₆ octahedron, angles 86 to 94°]", "Li2": "6 S (2 at 2.57, 2 at 2.70 and 2 at 2.72 Å) [LiS₆ octahedron, angles 85 to 94°]", "Mn": "6 S (2 at 2.47 and 4 at 2.57 Å) [MnS₆ octahedron, angles 86 to 94°]", "Pu": "6 S (2 at 2.66 and 4 at 2.70 Å) [PuS₆ octahedron, angles 87 to 93°]", "S1": "3 Li (1 at 2.53 and 2 at 2.70 Å), 2 Mn at 2.57 Å and 1 Pu at 2.66 Å", "S2": "2 Mn at 2.47 and 2.57 Å, 3 Li (1 at 2.57 and 2 at 2.72 Å) and 1 Pu at 2.70 Å"}, "shortest_distances_of_other_pairs_Å": {"Li–Li": 3.66, "Mn–Pu": 3.66, "Mn–Mn": 3.69, "Li–Mn": 3.71, "Li–Pu": 3.72}, "lowest_mixture_of_other_formulas": [{"formula": "LiMnS2", "space_group": "Pnnm", "share_of_atoms": 0.556, "formation_energy_eV_per_atom": -1.166, "structure_is_from": "our own calculations"}, {"formula": "Pu3S5", "space_group": "Pnma", "share_of_atoms": 0.222, "formation_energy_eV_per_atom": -2.052, "structure_is_by_analogy": true}, {"formula": "Li2S", "space_group": "Fm-3m", "share_of_atoms": 0.167, "formation_energy_eV_per_atom": -1.511, "structure_is_from": "the Materials Project"}, {"formula": "MnS", "space_group": "F-43m", "share_of_atoms": 0.056, "formation_energy_eV_per_atom": -1.12, "structure_is_from": "the Materials Project"}], "energy_above_that_mixture_meV_per_atom": 19}, "notes_on_the_results": {"notes": ["Through its 6 S, each Li shares edges with 6 Li, 4 Mn and 2 Pu, and corners with 4 Mn and 2 Pu. Through its 6 S, Mn shares edges with 6 Li, 3 Mn and 3 Pu, and corners with 6 Li. Through its 6 S, Pu shares edges with 6 Li and 6 Mn, and corners with 6 Li.", "The formation energy is relative to bcc Li, antiferromagnetic δ-Mn (lower in r²SCAN than its usual form), distorted δ-Pu (not its usual form, antiferromagnetic in r²SCAN, unlike the real metal) and orthorhombic S₈.", "The MnS in the mixture lies 45 meV per atom below its usual form, which is in space group Fm-3m (COD 9008675)."]}, "run_times": {"relaxation_and_ground_state": ["The learned potential PET-OMat, first guess at the structure, which DFT may not use (12 atoms): 9 s on 4 vCPUs (AMD EPYC).", "r²SCAN single point (12 atoms, 60 k-points, spin-polarised): 82 s on 4 vCPUs (Intel Xeon).", "r²SCAN single point, 22 runs (spin-polarised): from 16 s (12 atoms, 180 k-points, light settings) to 4.1 min (24 atoms, 90 k-points, light settings) on 16 vCPUs, summing to 38 min.", "r²SCAN relaxation, 2 runs (spin-polarised): 4.5 min (12 atoms, 192 k-points, 10 steps) and 11 min (24 atoms, 256 k-points, 7 steps) on 16 vCPUs (Intel Xeon).", "r²SCAN single point with band energies, 3 runs (12 atoms, 8×8×8 k-mesh, spin-polarised): from 1.9 min (bands at 26 k-points) to 2.6 min (bands at 306 k-points) on 16 vCPUs (Intel Xeon), summing to 6.6 min.", "r²SCAN single point with density of states (12 atoms, 100 k-points, 800-point k-mesh for the density of states, spin-polarised): 51 s on 16 vCPUs (Intel Xeon).", "r²SCAN+SOC single point with density of states (12 atoms, 100 k-points, 800-point k-mesh for the density of states): 6.9 min on 16 vCPUs (Intel Xeon).", "Together these used 18 vCPU-hours."]}}